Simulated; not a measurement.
{"formula": "BaSrCaFeO6", "space_group": "F-43m", "property": "band gap", "method": {"name": "HSE06, without phonons or spin–orbit coupling", "program": "dft", "known_error": "In our tests HSE06 and r²SCAN disagreed on which magnets are half-metals, as on Co₂MnSi and Co₂FeSi, and we have no test of one spin's gap against measurement."}, "notes": ["HSE06 exaggerates a metal's splitting of the spins, and can make a half-metal of one that really has no such gap, or no moments.", "The calculation keeps the crystal's symmetry, so it could miss a gap that needs orbitals or charges to order, or atoms to pair.", "The remaining notes are on the crystal's structure and ground state.", "r²SCAN+U can choose the wrong magnetic order, or give one to a crystal that really has none."], "caution": "The crystal's structure or ground state is in some doubt; see the notes after the results.", "values": {"band_gap_eV": 0.0, "gap_of_one_spin_eV": 3.19}, "structure": {"cell": {"a": 8.15}, "sites": [["Ba", "4a", 0, 0, 0], ["Sr", "4b", 0.5, 0.5, 0.5], ["Ca", "4c", 0.25, 0.25, 0.25], ["Fe", "4d", 0.75, 0.75, 0.75], ["O", "24g", 0.5243, 0.25, 0.25]], "relaxed_in": "r²SCAN+U (U = 2.5 eV on Fe)", "starting_structure": "a calculated one from the Materials Project"}, "ground_state": {"method": "r²SCAN+U", "program": "dft", "energy_above_hull_meV_per_atom": 98, "band_gap_eV": 0.0, "magnetic_order": "ferromagnetic"}, "notes_on_the_results": {"notes": ["It is a half-metal in HSE06: the majority spin has a gap of 3.19 eV, with the Fermi level about 0.9 eV above the gap's lower edge.", "In r²SCAN+U it is a half-metal too.", "The remaining notes are on the crystal's structure and ground state.", "The Fe ions lie on a symmetry axis and, by a rough count from the net moment, may have their d level partly filled. Uniform strains that split it led to no clearly lower state, but no run started from a Jahn–Teller distortion that alternates from ion to ion. So r²SCAN+U could have missed a gap that needs such a distortion, or an order of the orbitals or charges.", "The crystal comes out as a metal with its U, which suits insulators: a U favours moments, and an order of charges or orbitals that would open a gap can be missed."]}, "run_times": {"this_property": ["HSE06 single point with band energies, 2 runs (10 atoms, 5×5×5 k-mesh, bands at 5 k-points, spin-polarised): 40 to 51 s each on 16 vCPUs (AMD EPYC).", "PBEsol+U single point, 6 runs (10 atoms, 16 k-points, spin-polarised): 5 to 8 s each on 4 vCPUs (AMD EPYC), summing to 43 s.", "PBEsol+U search for the lowest filling of the orbitals (10 atoms, 16 k-points, spin-polarised, light settings): 9 s on 4 vCPUs (AMD EPYC).", "Together these used 28 vCPU-minutes."]}}